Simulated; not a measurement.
{"formula": "NaVO3", "space_group": "C2/c", "property": "relaxed structure and ground state", "method": {"name": "MS2", "program": "VASP 6.6.1", "in_general": "The crystal is relaxed with density functional theory in VASP, a plane-wave PAW code, using MS2, a meta-GGA functional, with spin. DFT starts from a learned potential's guess (PET-MAD or PET-OMat) where that lies near the starting structure, and from the starting structure too where the guess goes far. A few collinear magnetic orders are tried wherever a moment survives, and the relaxation keeps the starting symmetry unless such an order lowers it. All this is at 0 K, for perfectly ordered crystals, without zero-point energy, spin–orbit coupling, a Hubbard U or long-range dispersion forces. VASP gives the energies, forces and stresses, and our own optimiser moves the atoms and the cell, with the stress corrected for the finite cutoff. In our tests, runs on one structure settled in states up to 0.17 eV per atom apart, and volumes were up to 8% too small.", "caveats": ["It was published in Cc, but has C2/c within 0.1 Å."]}, "values": {"volume_Å3_per_atom": 13.96, "density_g_per_cm3": 2.9, "formation_energy_eV_per_atom": -2.358, "band_gap_eV": 3.55, "least_direct_gap_eV": 3.58, "magnetic_order": "none"}, "structure": {"cell": {"a": 10.645, "b": 9.48, "c": 5.886, "beta": 109.91}, "sites": [["Na", "4e", 0, 0.0888, 0.25], ["Na", "4e", 0, 0.7184, 0.25], ["V", "8f", 0.2079, 0.4109, 0.2299], ["O", "8f", 0.1273, 0.0997, 0.6672], ["O", "8f", 0.1427, 0.2528, 0.175], ["O", "8f", 0.148, 0.4997, 0.4439]], "relaxed_in": "MS2", "starting_structure": "a measured one from the Crystallography Open Database", "before_relaxation": {"space_group": "Cc", "cell": {"a": 10.494, "b": 9.434, "c": 5.863, "beta": 108.8}, "sites": [["Na", "4a", 0, 0.088, 0], ["Na", "4a", 0, 0.295, 0.5], ["V", "4a", 0.2076, 0.4102, 0.9887], ["V", "4a", 0.2925, 0.0897, 0.5109], ["O", "4a", 0.127, 0.099, 0.414], ["O", "4a", 0.143, 0.252, 0.933], ["O", "4a", 0.147, 0.494, 0.213], ["O", "4a", 0.352, 0.008, 0.292], ["O", "4a", 0.356, 0.247, 0.574], ["O", "4a", 0.373, 0.399, 0.085]]}}, "measured": ["Measured at an unlisted temperature, in space group Cc: a = 10.494 Å, b = 9.434 Å, c = 5.863 Å and β = 108.80° (Ferroelectrics 9, 49, 1975; COD 1536810). The relaxed volume is 1.6% larger. The relaxed crystal is more symmetric than the measured one: its cell's shape differs by strains of up to 1.2%, and its atoms are displaced by up to 0.13 Å."], "notes_on_the_results": {"notes": ["Relaxed NaVO₃: space group C2/c, 20 atoms in the primitive cell, 13.96 Å³ per atom, 2.90 g/cm³", "The crystal began in space group Cc with 20 atoms in the primitive cell, and ended within 0.03 Å of this higher symmetry.", "Neighbours: Na1 has 6 O (2 at 2.32, 2 at 2.37 and 2 at 2.39 Å) [NaO₆ octahedron, angles 83 to 96°]. Na2 has 6 O (2 at 2.34, 2 at 2.46 and 2 at 2.62 Å). V has 4 O (1 at 1.64, 1 at 1.65 and 2 at 1.80 Å) [VO₄ tetrahedron, uneven bonds, angles 105 to 111°]. O1 has 1 V at 1.65 Å and 3 Na (1 at 2.34, 1 at 2.37 and 1 at 2.39 Å). O2 has 1 V at 1.64 Å and 2 Na at 2.32 and 2.46 Å. O3 has 2 V at 1.80 Å (141° apart) and 1 Na at 2.62 Å. The shortest Na–V distance is 3.18 Å, Na–Na 3.39 Å and V–V 3.39 Å.", "DFT ends in this structure both from the starting structure and from a learned potential's guess.", "Formation energy: −2.358 eV per atom, from bcc Na (space group Im-3m), bcc V (space group Im-3m) and O₂ molecules.", "Magnetism: no moments survive from a start with parallel spins.", "Band gap (MS2): 3.55 eV, indirect, from Γ to the zone-boundary point k = (1, 0, 0). The least direct gap is 3.58 eV, at a point near k = (0.16, 0, −0.22). Here k is in the reciprocal axes of the conventional cell."]}, "run_times": {"this_calculation": ["VASP, MS2 single point, 2 runs (20 atoms, 18 k-points, spin-polarised, light settings): 25 to 27 min each on 4 vCPUs (AMD EPYC).", "The learned potential PET-OMat, finite-difference Hessian to precondition DFT's relaxation, 3 runs (20 atoms): 11 to 13 s each on 4 vCPUs (AMD EPYC), summing to 36 s.", "VASP, MS2 relaxation, 3 runs (20 atoms): from 14 min (75 k-points, 3 steps) to 19 min (18 k-points, 8 steps) on 16 vCPUs (AMD EPYC), summing to 49 min.", "VASP, MS2 single point with band energies (20 atoms, 36 k-points, bands at 122 k-points): 13 min on 16 vCPUs (Intel Xeon).", "Together these used 20 vCPU-hours."]}}